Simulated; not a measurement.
{"formula": "LiSc5S8", "space_group": "F-43m", "property": "effective masses", "method": {"name": "r²SCAN without spin–orbit coupling or phonons, as the bare bands' conductivity masses, averaged over each edge's carriers at 300 K", "program": "The DFT code and BoltzTraP2 26.3.1", "known_error": "In our tests against HSE06 with spin–orbit coupling, r²SCAN's mean masses were 8% off for the electrons of 12 semiconductors and 13% off for the holes of nine, which were mostly too light."}, "notes": ["The distance to the next band is the least at one k-point, among the states within 0.1 eV of the edge.", "Spin–orbit coupling splits a degenerate valence top, and in our tests on nine cubic crystals made the holes' density-of-states mass 1.8 times lighter.", "The remaining notes are on the crystal's structure and ground state.", "The gap in r²SCAN is typically 20 to 30% too narrow, by our tests."], "structure": {"cell": {"a": 10.677}, "sites": [["Li", "4a", 0, 0, 0], ["Sc", "4c", 0.25, 0.25, 0.25], ["Sc", "16e", 0.6303, 0.6303, 0.6303], ["S", "16e", 0.3829, 0.3829, 0.3829], ["S", "16e", 0.8676, 0.8676, 0.8676]], "relaxed_in": "r²SCAN", "starting_structure": "a calculated one from the Alexandria database"}, "values": {"electron_mass_mₑ": 0.69, "electron_density_of_states_mass_mₑ": 1.1, "effective_density_of_conduction_states_at_300_K_per_cm3": 3e+19, "conduction_bottom_at": "Γ", "distance_to_the_next_conduction_band_eV": 0.0, "hole_mass_mₑ": 1.7, "hole_density_of_states_mass_mₑ": 3.6, "effective_density_of_valence_states_at_300_K_per_cm3": 1.7e+20, "valence_top_at": "Γ", "distance_to_the_next_valence_band_eV": 0.0}, "ground_state": {"method": "r²SCAN", "program": "dft", "energy_above_hull_meV_per_atom": 46, "magnetic_order": "none"}, "notes_on_the_results": {"notes": ["Two bands meet at the conduction bottom, to within 5 meV.", "Three bands meet at the valence top, to within 5 meV."]}, "run_times": {"this_property": ["r²SCAN single point with band energies, 2 runs (14 atoms, 3×3×3 k-mesh): 14 s (bands at 16 k-points) and 14 s (bands at 23 k-points) on 4 vCPUs (Intel Xeon).", "r²SCAN single point with band energies, 4 runs (14 atoms, 3×3×3 k-mesh): from 9 s (bands at 101 k-points) to 35 s (bands at 320 k-points) on 16 vCPUs, summing to 91 s.", "BoltzTraP2, band interpolation and Boltzmann transport (14 atoms, 5 bands, 196 irreducible k-points): 8 s on 4 vCPUs (Intel Xeon).", "Together these used 27 vCPU-minutes."]}}